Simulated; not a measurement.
{"formula": "Y2Si2O7", "space_group": "Pnma", "property": "infrared spectrum", "method": {"name": "r²SCAN, from the harmonic vibrations at Γ and the Born charges", "program": "dft", "known_error": "In our tests of r²SCAN on 200 measured infrared and Raman lines of 41 crystals, half of the frequencies were within 1.6% and nine in ten within 7%, soft ones worst, but no intensity was compared with a measurement."}, "notes": ["By symmetry, the optical modes are 19Ag + 14B1g + 19B2g + 14B3g, seen in Raman spectra alone; 18B1u + 13B2u + 18B3u, seen in infrared spectra alone; and 14Au, seen in neither.", "Only a few kinds of bond are examined in naming a mode's motion, so it may also stretch others.", "The lines are at their harmonic, transverse frequencies. Stability away from Γ wasn't calculated. Intensities are areas, averaged over directions and for a mole of the formula as it's written. A relative one has the largest as 100, and is null where symmetry forbids the line. Brackets give the direction of the field that is absorbed. Only the main shares of the kinetic energy are given.", "The remaining notes are on the crystal's structure and ground state.", "The gap in r²SCAN is typically 20 to 30% too narrow, by our tests."], "caution": "The crystal's structure or ground state is in some doubt; see the notes after the results.", "values": {"infrared_active_lines": 49, "strongest_line_cm-1": 952, "its_intensity_km_per_mol": 1016, "total_intensity_km_per_mol": 8742, "highest_polar_longitudinal_frequency_cm-1": 1075, "lines": [{"frequency_cm-1": 81, "symmetry": "B3u (∥ a)", "relative_intensity": 0, "raman_active": false, "kinetic_energy": "Y 56%, O 28%, Si 16%"}, {"frequency_cm-1": 86, "symmetry": "Au", "relative_intensity": null, "raman_active": false, "kinetic_energy": "Y 65%, O 24%"}, {"frequency_cm-1": 92, "symmetry": "B3g", "relative_intensity": null, "raman_active": true, "kinetic_energy": "Y 70%, O 22%"}, {"frequency_cm-1": 97, "symmetry": "Ag", "relative_intensity": null, "raman_active": true, "kinetic_energy": "Y 56%, O 31%"}, {"frequency_cm-1": 113, "symmetry": "B2g", "relative_intensity": null, "raman_active": true, "kinetic_energy": "Y 58%, O 27%"}, {"frequency_cm-1": 113, "symmetry": "B1g", "relative_intensity": null, "raman_active": true, "kinetic_energy": "Y 86%"}, {"frequency_cm-1": 119, "symmetry": "B2u (∥ b)", "relative_intensity": 0, "raman_active": false, "kinetic_energy": "Y 81%, O 18%"}, {"frequency_cm-1": 130, "symmetry": "B3g", "relative_intensity": null, "raman_active": true, "kinetic_energy": "Y 68%, O 24%"}, {"frequency_cm-1": 132, "symmetry": "Au", "relative_intensity": null, "raman_active": false, "kinetic_energy": "Y 72%, O 24%"}, {"frequency_cm-1": 151, "symmetry": "B1g", "relative_intensity": null, "raman_active": true, "kinetic_energy": "O 72%, Y 20%"}, {"frequency_cm-1": 151, "symmetry": "B2u (∥ b)", "relative_intensity": 0, "raman_active": false, "kinetic_energy": "Y 90%"}, {"frequency_cm-1": 152, "symmetry": "B2g", "relative_intensity": null, "raman_active": true, "kinetic_energy": "Y 51%, O 37%"}, {"frequency_cm-1": 153, "symmetry": "Au", "relative_intensity": null, "raman_active": false, "kinetic_energy": "Y 81%"}, {"frequency_cm-1": 154, "symmetry": "B3g", "relative_intensity": null, "raman_active": true, "kinetic_energy": "Y 65%, O 33%"}, {"frequency_cm-1": 156, "symmetry": "B1g", "relative_intensity": null, "raman_active": true, "kinetic_energy": "Y 73%, O 23%"}, {"frequency_cm-1": 160, "symmetry": "B1u (∥ c)", "relative_intensity": 3, "raman_active": false, "kinetic_energy": "O 50%, Y 26%, Si 23%", "motion": "shifts Si₂O₇ groups"}, {"frequency_cm-1": 165, "symmetry": "Au", "relative_intensity": null, "raman_active": false, "kinetic_energy": "O 86%", "motion": "turns Si₂O₇ groups"}, {"frequency_cm-1": 168, "symmetry": "Ag", "relative_intensity": null, "raman_active": true, "kinetic_energy": "Y 56%, O 25%, Si 18%"}, {"frequency_cm-1": 169, "symmetry": "B1u (∥ c)", "relative_intensity": 2, "raman_active": false, "kinetic_energy": "O 51%, Y 38%"}, {"frequency_cm-1": 174, "symmetry": "B3g", "relative_intensity": null, "raman_active": true, "kinetic_energy": "O 74%"}, {"frequency_cm-1": 185, "symmetry": "B1g", "relative_intensity": null, "raman_active": true, "kinetic_energy": "O 68%, Si 17%"}, {"frequency_cm-1": 192, "symmetry": "B3u (∥ a)", "relative_intensity": 0, "raman_active": false, "kinetic_energy": "O 87%"}, {"frequency_cm-1": 192, "symmetry": "B1g", "relative_intensity": null, "raman_active": true, "kinetic_energy": "Y 73%, O 22%"}, {"frequency_cm-1": 193, "symmetry": "Ag", "relative_intensity": null, "raman_active": true, "kinetic_energy": "O 52%, Y 42%"}, {"frequency_cm-1": 194, "symmetry": "B2u (∥ b)", "relative_intensity": 3, "raman_active": false, "kinetic_energy": "O 64%, Y 21%, Si 15%", "motion": "turns Si₂O₇ groups"}, {"frequency_cm-1": 196, "symmetry": "B2g", "relative_intensity": null, "raman_active": true, "kinetic_energy": "Y 51%, O 34%"}, {"frequency_cm-1": 197, "symmetry": "B1u (∥ c)", "relative_intensity": 5, "raman_active": false, "kinetic_energy": "O 64%, Y 29%", "motion": "bends Si₂O₇ groups"}, {"frequency_cm-1": 204, "symmetry": "Ag", "relative_intensity": null, "raman_active": true, "kinetic_energy": "Y 46%, O 43%"}, {"frequency_cm-1": 205, "symmetry": "B3u (∥ a)", "relative_intensity": 44, "raman_active": false, "kinetic_energy": "O 45%, Y 40%, Si 15%"}, {"frequency_cm-1": 206, "symmetry": "Au", "relative_intensity": null, "raman_active": false, "kinetic_energy": "O 72%, Y 19%"}, {"frequency_cm-1": 208, "symmetry": "B2u (∥ b)", "relative_intensity": 15, "raman_active": false, "kinetic_energy": "O 80%, Y 18%", "motion": "turns Si₂O₇ groups"}, {"frequency_cm-1": 211, "symmetry": "B3g", "relative_intensity": null, "raman_active": true, "kinetic_energy": "O 56%, Y 42%"}, {"frequency_cm-1": 218, "symmetry": "Ag", "relative_intensity": null, "raman_active": true, "kinetic_energy": "O 62%, Si 25%", "motion": "shifts Si₂O₇ groups"}, {"frequency_cm-1": 220, "symmetry": "B2g", "relative_intensity": null, "raman_active": true, "kinetic_energy": "O 49%, Y 46%"}, {"frequency_cm-1": 227, "symmetry": "B2g", "relative_intensity": null, "raman_active": true, "kinetic_energy": "O 59%, Si 21%, Y 20%"}, {"frequency_cm-1": 227, "symmetry": "B1u (∥ c)", "relative_intensity": 9, "raman_active": false, "kinetic_energy": "Y 53%, O 38%"}, {"frequency_cm-1": 235, "symmetry": "Ag", "relative_intensity": null, "raman_active": true, "kinetic_energy": "O 61%, Y 30%"}, {"frequency_cm-1": 237, "symmetry": "B3u (∥ a)", "relative_intensity": 7, "raman_active": false, "kinetic_energy": "O 53%, Y 39%"}, {"frequency_cm-1": 238, "symmetry": "B1g", "relative_intensity": null, "raman_active": true, "kinetic_energy": "O 87%", "motion": "bends Si₂O₇ groups"}, {"frequency_cm-1": 239, "symmetry": "Au", "relative_intensity": null, "raman_active": false, "kinetic_energy": "O 71%, Y 28%", "motion": "stretches Y–O"}, {"frequency_cm-1": 241, "symmetry": "B1u (∥ c)", "relative_intensity": 49, "raman_active": false, "kinetic_energy": "O 56%, Y 35%"}, {"frequency_cm-1": 241, "symmetry": "B3g", "relative_intensity": null, "raman_active": true, "kinetic_energy": "O 62%, Y 25%", "motion": "stretches Y–O"}, {"frequency_cm-1": 244, "symmetry": "B2u (∥ b)", "relative_intensity": 0, "raman_active": false, "kinetic_energy": "O 98%", "motion": "bends Si₂O₇ groups"}, {"frequency_cm-1": 248, "symmetry": "B2g", "relative_intensity": null, "raman_active": true, "kinetic_energy": "O 52%, Y 31%, Si 16%", "motion": "shifts Si₂O₇ groups"}, {"frequency_cm-1": 256, "symmetry": "Ag", "relative_intensity": null, "raman_active": true, "kinetic_energy": "O 56%, Y 32%"}, {"frequency_cm-1": 257, "symmetry": "B3u (∥ a)", "relative_intensity": 0, "raman_active": false, "kinetic_energy": "Y 68%, O 27%"}, {"frequency_cm-1": 260, "symmetry": "Au", "relative_intensity": null, "raman_active": false, "kinetic_energy": "O 64%, Y 22%", "motion": "stretches Y–O"}, {"frequency_cm-1": 260, "symmetry": "B1u (∥ c)", "relative_intensity": 2, "raman_active": false, "kinetic_energy": "Y 49%, O 27%, Si 24%"}, {"frequency_cm-1": 264, "symmetry": "B2u (∥ b)", "relative_intensity": 57, "raman_active": false, "kinetic_energy": "O 58%, Y 32%", "motion": "stretches Y–O"}, {"frequency_cm-1": 265, "symmetry": "B2g", "relative_intensity": null, "raman_active": true, "kinetic_energy": "O 65%, Y 21%"}, {"frequency_cm-1": 270, "symmetry": "B3u (∥ a)", "relative_intensity": 3, "raman_active": false, "kinetic_energy": "O 51%, Y 29%, Si 19%"}, {"frequency_cm-1": 276, "symmetry": "B1g", "relative_intensity": null, "raman_active": true, "kinetic_energy": "O 69%, Y 17%", "motion": "stretches Y–O"}, {"frequency_cm-1": 284, "symmetry": "B3g", "relative_intensity": null, "raman_active": true, "kinetic_energy": "O 78%", "motion": "bends Si₂O₇ groups"}, {"frequency_cm-1": 292, "symmetry": "Au", "relative_intensity": null, "raman_active": false, "kinetic_energy": "O 88%", "motion": "bends Si₂O₇ groups"}, {"frequency_cm-1": 308, "symmetry": "B3u (∥ a)", "relative_intensity": 1, "raman_active": false, "kinetic_energy": "O 87%", "motion": "bends Si₂O₇ groups"}, {"frequency_cm-1": 319, "symmetry": "Ag", "relative_intensity": null, "raman_active": true, "kinetic_energy": "O 74%", "motion": "bends Si₂O₇ groups"}, {"frequency_cm-1": 321, "symmetry": "B1g", "relative_intensity": null, "raman_active": true, "kinetic_energy": "O 82%, Si 16%", "motion": "stretches Y–O"}, {"frequency_cm-1": 327, "symmetry": "B2g", "relative_intensity": null, "raman_active": true, "kinetic_energy": "O 85%", "motion": "bends Si₂O₇ groups"}, {"frequency_cm-1": 330, "symmetry": "B1u (∥ c)", "relative_intensity": 5, "raman_active": false, "kinetic_energy": "O 87%", "motion": "bends Si₂O₇ groups"}, {"frequency_cm-1": 339, "symmetry": "B2u (∥ b)", "relative_intensity": 1, "raman_active": false, "kinetic_energy": "O 90%", "motion": "bends Si₂O₇ groups"}, {"frequency_cm-1": 348, "symmetry": "B3g", "relative_intensity": null, "raman_active": true, "kinetic_energy": "O 89%", "motion": "turns Si₂O₇ groups"}, {"frequency_cm-1": 368, "symmetry": "B1u (∥ c)", "relative_intensity": 2, "raman_active": false, "kinetic_energy": "O 92%", "motion": "bends Si₂O₇ groups"}, {"frequency_cm-1": 370, "symmetry": "B2g", "relative_intensity": null, "raman_active": true, "kinetic_energy": "O 97%", "motion": "bends Si₂O₇ groups"}, {"frequency_cm-1": 375, "symmetry": "Ag", "relative_intensity": null, "raman_active": true, "kinetic_energy": "O 94%", "motion": "bends Si₂O₇ groups"}, {"frequency_cm-1": 384, "symmetry": "Ag", "relative_intensity": null, "raman_active": true, "kinetic_energy": "O 84%", "motion": "bends Si₂O₇ groups"}, {"frequency_cm-1": 385, "symmetry": "B3u (∥ a)", "relative_intensity": 1, "raman_active": false, "kinetic_energy": "O 89%", "motion": "bends Si₂O₇ groups"}, {"frequency_cm-1": 401, "symmetry": "B1u (∥ c)", "relative_intensity": 4, "raman_active": false, "kinetic_energy": "O 83%", "motion": "bends Si₂O₇ groups"}, {"frequency_cm-1": 404, "symmetry": "B2u (∥ b)", "relative_intensity": 2, "raman_active": false, "kinetic_energy": "O 86%", "motion": "bends Si₂O₇ groups"}, {"frequency_cm-1": 411, "symmetry": "B1g", "relative_intensity": null, "raman_active": true, "kinetic_energy": "O 98%", "motion": "bends Si₂O₇ groups"}, {"frequency_cm-1": 422, "symmetry": "B3u (∥ a)", "relative_intensity": 22, "raman_active": false, "kinetic_energy": "O 72%, Si 28%", "motion": "bends Si₂O₇ groups"}, {"frequency_cm-1": 423, "symmetry": "B3g", "relative_intensity": null, "raman_active": true, "kinetic_energy": "O 96%", "motion": "bends Si₂O₇ groups"}, {"frequency_cm-1": 424, "symmetry": "Au", "relative_intensity": null, "raman_active": false, "kinetic_energy": "O 95%", "motion": "bends Si₂O₇ groups"}, {"frequency_cm-1": 427, "symmetry": "Ag", "relative_intensity": null, "raman_active": true, "kinetic_energy": "O 68%, Si 29%", "motion": "bends Si₂O₇ groups"}, {"frequency_cm-1": 428, "symmetry": "B2g", "relative_intensity": null, "raman_active": true, "kinetic_energy": "O 63%, Si 29%", "motion": "bends Si₂O₇ groups"}, {"frequency_cm-1": 443, "symmetry": "B3u (∥ a)", "relative_intensity": 2, "raman_active": false, "kinetic_energy": "O 76%, Si 24%", "motion": "bends Si₂O₇ groups"}, {"frequency_cm-1": 446, "symmetry": "B1u (∥ c)", "relative_intensity": 5, "raman_active": false, "kinetic_energy": "O 67%, Si 31%", "motion": "bends Si₂O₇ groups"}, {"frequency_cm-1": 451, "symmetry": "B2g", "relative_intensity": null, "raman_active": true, "kinetic_energy": "O 70%, Si 27%", "motion": "bends Si₂O₇ groups"}, {"frequency_cm-1": 458, "symmetry": "Au", "relative_intensity": null, "raman_active": false, "kinetic_energy": "O 86%", "motion": "bends Si₂O₇ groups"}, {"frequency_cm-1": 462, "symmetry": "B1g", "relative_intensity": null, "raman_active": true, "kinetic_energy": "O 97%", "motion": "bends Si₂O₇ groups"}, {"frequency_cm-1": 467, "symmetry": "B2u (∥ b)", "relative_intensity": 23, "raman_active": false, "kinetic_energy": "O 95%", "motion": "bends Si₂O₇ groups"}, {"frequency_cm-1": 468, "symmetry": "B3g", "relative_intensity": null, "raman_active": true, "kinetic_energy": "O 98%", "motion": "bends Si₂O₇ groups"}, {"frequency_cm-1": 488, "symmetry": "B3u (∥ a)", "relative_intensity": 58, "raman_active": false, "kinetic_energy": "O 66%, Si 33%", "motion": "bends Si₂O₇ groups"}, {"frequency_cm-1": 499, "symmetry": "Ag", "relative_intensity": null, "raman_active": true, "kinetic_energy": "O 71%, Si 28%", "motion": "bends Si₂O₇ groups"}, {"frequency_cm-1": 507, "symmetry": "B1u (∥ c)", "relative_intensity": 8, "raman_active": false, "kinetic_energy": "O 64%, Si 33%", "motion": "bends Si₂O₇ groups"}, {"frequency_cm-1": 507, "symmetry": "B2g", "relative_intensity": null, "raman_active": true, "kinetic_energy": "O 71%, Si 29%", "motion": "bends Si₂O₇ groups"}, {"frequency_cm-1": 518, "symmetry": "B1g", "relative_intensity": null, "raman_active": true, "kinetic_energy": "O 70%, Si 26%", "motion": "bends Si₂O₇ groups"}, {"frequency_cm-1": 518, "symmetry": "B3g", "relative_intensity": null, "raman_active": true, "kinetic_energy": "O 68%, Si 31%", "motion": "bends Si₂O₇ groups"}, {"frequency_cm-1": 521, "symmetry": "B2u (∥ b)", "relative_intensity": 10, "raman_active": false, "kinetic_energy": "O 78%, Si 21%", "motion": "bends Si₂O₇ groups"}, {"frequency_cm-1": 521, "symmetry": "Ag", "relative_intensity": null, "raman_active": true, "kinetic_energy": "O 65%, Si 33%", "motion": "bends Si₂O₇ groups"}, {"frequency_cm-1": 523, "symmetry": "Au", "relative_intensity": null, "raman_active": false, "kinetic_energy": "O 79%, Si 20%", "motion": "bends Si₂O₇ groups"}, {"frequency_cm-1": 529, "symmetry": "B3u (∥ a)", "relative_intensity": 23, "raman_active": false, "kinetic_energy": "O 60%, Si 38%", "motion": "bends Si₂O₇ groups"}, {"frequency_cm-1": 549, "symmetry": "B2g", "relative_intensity": null, "raman_active": true, "kinetic_energy": "O 61%, Si 35%", "motion": "bends Si₂O₇ groups"}, {"frequency_cm-1": 550, "symmetry": "B1u (∥ c)", "relative_intensity": 19, "raman_active": false, "kinetic_energy": "O 75%, Si 23%", "motion": "bends Si₂O₇ groups"}, {"frequency_cm-1": 555, "symmetry": "Au", "relative_intensity": null, "raman_active": false, "kinetic_energy": "O 84%", "motion": "bends Si₂O₇ groups"}, {"frequency_cm-1": 579, "symmetry": "B2u (∥ b)", "relative_intensity": 22, "raman_active": false, "kinetic_energy": "O 80%, Si 18%", "motion": "bends Si₂O₇ groups"}, {"frequency_cm-1": 587, "symmetry": "B1g", "relative_intensity": null, "raman_active": true, "kinetic_energy": "O 89%", "motion": "bends Si₂O₇ groups"}, {"frequency_cm-1": 604, "symmetry": "B3g", "relative_intensity": null, "raman_active": true, "kinetic_energy": "O 85%", "motion": "bends Si₂O₇ groups"}, {"frequency_cm-1": 629, "symmetry": "Ag", "relative_intensity": null, "raman_active": true, "kinetic_energy": "Si 61%, O 38%", "motion": "stretches Si–O symmetrically"}, {"frequency_cm-1": 630, "symmetry": "B1u (∥ c)", "relative_intensity": 6, "raman_active": false, "kinetic_energy": "Si 55%, O 45%", "motion": "stretches Si–O symmetrically"}, {"frequency_cm-1": 645, "symmetry": "B3u (∥ a)", "relative_intensity": 2, "raman_active": false, "kinetic_energy": "O 53%, Si 46%", "motion": "stretches Si–O symmetrically"}, {"frequency_cm-1": 655, "symmetry": "B2g", "relative_intensity": null, "raman_active": true, "kinetic_energy": "O 56%, Si 42%", "motion": "stretches Si–O symmetrically"}, {"frequency_cm-1": 840, "symmetry": "B3u (∥ a)", "relative_intensity": 61, "raman_active": false, "kinetic_energy": "O 88%", "motion": "stretches Si–O"}, {"frequency_cm-1": 844, "symmetry": "Ag", "relative_intensity": null, "raman_active": true, "kinetic_energy": "O 88%", "motion": "stretches Si–O"}, {"frequency_cm-1": 853, "symmetry": "B2g", "relative_intensity": null, "raman_active": true, "kinetic_energy": "O 88%", "motion": "stretches Si–O"}, {"frequency_cm-1": 869, "symmetry": "B1u (∥ c)", "relative_intensity": 31, "raman_active": false, "kinetic_energy": "O 87%", "motion": "stretches Si–O"}, {"frequency_cm-1": 903, "symmetry": "Ag", "relative_intensity": null, "raman_active": true, "kinetic_energy": "O 85%, Si 15%", "motion": "stretches Si–O symmetrically"}, {"frequency_cm-1": 909, "symmetry": "B1u (∥ c)", "relative_intensity": 0, "raman_active": false, "kinetic_energy": "O 84%, Si 16%", "motion": "stretches Si–O symmetrically"}, {"frequency_cm-1": 909, "symmetry": "B2g", "relative_intensity": null, "raman_active": true, "kinetic_energy": "O 83%, Si 16%", "motion": "stretches Si–O symmetrically"}, {"frequency_cm-1": 910, "symmetry": "B3u (∥ a)", "relative_intensity": 0, "raman_active": false, "kinetic_energy": "O 80%, Si 19%", "motion": "stretches Si–O symmetrically"}, {"frequency_cm-1": 952, "symmetry": "B2u (∥ b)", "relative_intensity": 100, "raman_active": false, "kinetic_energy": "O 58%, Si 42%", "motion": "stretches Si–O antisymmetrically"}, {"frequency_cm-1": 952, "symmetry": "B3g", "relative_intensity": null, "raman_active": true, "kinetic_energy": "O 57%, Si 43%", "motion": "stretches Si–O antisymmetrically"}, {"frequency_cm-1": 953, "symmetry": "B1u (∥ c)", "relative_intensity": 62, "raman_active": false, "kinetic_energy": "O 60%, Si 40%", "motion": "stretches Si–O antisymmetrically"}, {"frequency_cm-1": 956, "symmetry": "B2g", "relative_intensity": null, "raman_active": true, "kinetic_energy": "O 58%, Si 42%", "motion": "stretches Si–O antisymmetrically"}, {"frequency_cm-1": 957, "symmetry": "Ag", "relative_intensity": null, "raman_active": true, "kinetic_energy": "O 56%, Si 43%", "motion": "stretches Si–O antisymmetrically"}, {"frequency_cm-1": 957, "symmetry": "B3u (∥ a)", "relative_intensity": 2, "raman_active": false, "kinetic_energy": "O 57%, Si 43%", "motion": "stretches Si–O antisymmetrically"}, {"frequency_cm-1": 958, "symmetry": "Au", "relative_intensity": null, "raman_active": false, "kinetic_energy": "O 57%, Si 43%", "motion": "stretches Si–O antisymmetrically"}, {"frequency_cm-1": 963, "symmetry": "B2u (∥ b)", "relative_intensity": 52, "raman_active": false, "kinetic_energy": "O 56%, Si 44%", "motion": "stretches Si–O antisymmetrically"}, {"frequency_cm-1": 974, "symmetry": "B1g", "relative_intensity": null, "raman_active": true, "kinetic_energy": "O 57%, Si 43%", "motion": "stretches Si–O antisymmetrically"}, {"frequency_cm-1": 978, "symmetry": "Ag", "relative_intensity": null, "raman_active": true, "kinetic_energy": "O 59%, Si 41%", "motion": "stretches Si–O antisymmetrically"}, {"frequency_cm-1": 981, "symmetry": "B1u (∥ c)", "relative_intensity": 77, "raman_active": false, "kinetic_energy": "O 56%, Si 44%", "motion": "stretches Si–O antisymmetrically"}, {"frequency_cm-1": 985, "symmetry": "B3u (∥ a)", "relative_intensity": 42, "raman_active": false, "kinetic_energy": "O 66%, Si 34%", "motion": "stretches Si–O antisymmetrically"}, {"frequency_cm-1": 1007, "symmetry": "Au", "relative_intensity": null, "raman_active": false, "kinetic_energy": "O 55%, Si 44%", "motion": "stretches Si–O antisymmetrically"}, {"frequency_cm-1": 1011, "symmetry": "B2g", "relative_intensity": null, "raman_active": true, "kinetic_energy": "O 59%, Si 41%", "motion": "stretches Si–O antisymmetrically"}, {"frequency_cm-1": 1014, "symmetry": "B3g", "relative_intensity": null, "raman_active": true, "kinetic_energy": "O 56%, Si 44%", "motion": "stretches Si–O antisymmetrically"}, {"frequency_cm-1": 1021, "symmetry": "Ag", "relative_intensity": null, "raman_active": true, "kinetic_energy": "O 88%", "motion": "stretches Si–O antisymmetrically"}, {"frequency_cm-1": 1025, "symmetry": "B3u (∥ a)", "relative_intensity": 13, "raman_active": false, "kinetic_energy": "O 82%, Si 18%", "motion": "stretches Si–O antisymmetrically"}, {"frequency_cm-1": 1028, "symmetry": "B2g", "relative_intensity": null, "raman_active": true, "kinetic_energy": "O 86%", "motion": "stretches Si–O antisymmetrically"}, {"frequency_cm-1": 1048, "symmetry": "B1g", "relative_intensity": null, "raman_active": true, "kinetic_energy": "O 55%, Si 45%", "motion": "stretches Si–O antisymmetrically"}, {"frequency_cm-1": 1052, "symmetry": "B1u (∥ c)", "relative_intensity": 0, "raman_active": false, "kinetic_energy": "O 81%, Si 19%", "motion": "stretches Si–O antisymmetrically"}]}, "structure": {"cell": {"a": 13.68, "b": 8.154, "c": 5.032}, "sites": [["Y", "8d", 0.1255, 0.0096, 0.1605], ["Si", "4c", 0.1812, 0.25, 0.6222], ["Si", "4c", 0.4595, 0.25, 0.1246], ["O", "4c", 0.0797, 0.25, 0.4391], ["O", "4c", 0.1552, 0.25, 0.9336], ["O", "4c", 0.3995, 0.25, 0.8482], ["O", "8d", 0.0476, 0.5812, 0.7913], ["O", "8d", 0.2328, 0.0858, 0.5115]], "relaxed_in": "r²SCAN", "starting_structure": "a calculated one from the Materials Project"}, "ground_state": {"method": "r²SCAN", "program": "dft", "energy_above_hull_meV_per_atom": 5, "magnetic_order": "none"}, "notes_on_the_results": {"notes": ["The Born charges, as means over directions and each element's atoms, are 3.84 for Y, 3.20 for Si and −2.01 for O. A line's dipole needn't follow from the mean Born charges, since their principal values run from −2.97 to −1.15 for O.", "The remaining notes are on the crystal's structure and ground state.", "The crystal lies 5 meV per atom above another structure of this formula, a measured one (COD 2013549) in space group C2/m."]}, "run_times": {"this_property": ["r²SCAN DFPT Γ-point phonons, permittivity and Born charges with their ground state (44 atoms, 24 k-points, further k-points of its own for the field's response): 2.3 min on 16 vCPUs (AMD EPYC)."]}}